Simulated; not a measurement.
{"material": "amorphous SiO₂/largely crystalline HfO₂ with an oxide layer of Cs", "family": "dipole layers between amorphous silica and largely crystalline hafnia", "design": {"dopant": "Cs", "codopant": null, "share": 50}, "added_cations_1e14_per_cm2": {"Cs": 7.26}, "method": "Learned potentials made this structure. NEP89 quenched the two films, and PET-MAD relaxed them, and then, with every mass set to 25 u, melted the middle of the stack at 5000 K, held it at 3200 K for 4.5 ps, cooled it to 1400 K in 9 ps and then to 100 K, and relaxed it. r²SCAN at 500 eV (PAW, Γ point, dipole correction) then relaxed it for up to 12 steps, towards 0.12 eV/Å. Atoms tagged 0 stayed where the potentials put them, and those tagged 2 moved as one body. The undoped stacks' and crystalline oxides' values were calculated beforehand in the DFT code, with the same PAW files. A threshold shift is the vacuum step of a blank, which is the same stack with a layer of HfO₂, less this stack's.", "check_against_measurements": "This method missed its check: for six elements, differences between mean shifts were 0.32 V off, where 0.25 was allowed and predicting no change gives 0.44. That supports a large change's direction, and not its size. The other quantities are unchecked. No measured shift was compared for Cs.", "limits": "There is no silicon channel, gate metal or fixed charge, and the layer was put at the interface by hand. The potentials have no explicit long-range electrostatics. PET-MAD's energies favour large dipoles more than r²SCAN's do, so it probably exaggerates differences between layers. The slab's free faces can set its gap. The melt's height is fixed by an assumed volume for each oxide, which the added thickness mostly repeats.", "note": "This is one small glass. Its step scatters from glass to glass by 0.6 to 1.2 V, depending on the layer, so only the mean of many is a prediction. A state's shares are as the DFT code divides it among the atoms, and another division would give other shares.", "zero_of_the_shifts": "The blank only adds HfO₂ to HfO₂, which should shift nothing, yet its vacuum step lies 0.26 ± 0.05 V from that of the stack with no layer, for an unknown cause. So the zero of these shifts is unsure by about that much, and those from the blank were mostly more negative than the measured ones.", "threshold_shift_of_all_cells_V": {"mean": -2.41, "standard_error": 0.131, "cells": 118, "mean_from_the_stack_with_no_layer": -2.133}, "r2SCAN": {"vacuum_step_hafnia_less_silica_eV": 0.484, "slab_gap_eV": 3.437, "highest_filled_state_shares": {"O": 0.94, "Si": 0.03, "Hf": 0.0, "Cs": 0.03}, "lowest_empty_state_shares": {"O": 0.66, "Si": 0.24, "Hf": 0.0, "Cs": 0.1}, "threshold_shift_V": -2.313, "largest_force_left_eV_per_angstrom": 0.156, "dopants": {"Cs": {"effective_coordination_number": 5.27, "oxygen_bond_angstrom": 3.059, "share_of_its_oxygens_on_Si": 0.83, "share_of_its_oxygens_on_Hf": 0.3}}, "Si_O_Si_bridges": 42, "oxygens_on_one_Si": 12, "O_O_bonds": 0}, "structure_from_the_learned_potentials": {"cell_angstrom": [10.5, 10.5, 30.0], "elements": "O O Si O O Si O O O O Si Si O Si O O Si Si Si O Si O O O Si Si O O O O Si Si O O O O Si O O O O O Si O Si Si O Si O O O O Si O O O O O O O O Si O Si Si Si O O Si O O O O O Hf O O O O O O Hf Hf Hf Hf O Hf Hf O O O O O O O Hf O Hf O O O O O O Hf O Hf Hf O O Hf O Hf O O O O O Hf Hf Hf O O Hf O O O Hf O O O Hf Hf O O Hf O O O O Hf Hf O O O Cs Cs Cs Cs O O O Cs Cs Cs Cs", "tags": "100111001101111001110010100101000110100000010100001100010110011111110101211221212111122111112222212112211222112221221111111122221112212212112222111111111111", "positions_angstrom": [[1.927, 8.427, 10.649], [4.109, 6.675, 7.193], [1.584, 4.051, 7.717], [7.907, 9.653, 12.407], [9.914, 8.631, 11.007], [2.112, 5.248, 10.481], [2.352, 7.379, 5.44], [8.678, 5.124, 7.334], [3.456, 5.849, 9.718], [8.793, 3.304, 9.418], [1.629, 8.667, 6.161], [0.72, 7.796, 11.518], [0.092, 9.236, 17.47], [2.244, 9.009, 9.195], [6.867, 2.128, 10.719], [1.655, 8.47, 7.787], [7.398, 9.168, 8.25], [0.782, 7.775, 17.287], [8.683, 9.816, 11.069], [4.365, 4.672, 13.972], [3.836, 0.393, 6.018], [2.869, 3.189, 7.249], [0.86, 7.772, 13.12], [0.127, 3.354, 7.552], [4.267, 4.346, 12.464], [7.943, 5.652, 5.97], [7.91, 9.407, 5.15], [2.105, 0.169, 9.344], [6.96, 10.434, 7.329], [3.377, 7.885, 13.988], [5.672, 6.67, 7.613], [6.789, 10.482, 5.709], [5.194, 10.15, 5.468], [3.889, 9.085, 9.178], [4.683, 2.75, 12.13], [5.534, 3.272, 6.375], [1.958, 8.502, 14.282], [0.074, 8.82, 5.673], [6.182, 8.06, 8.309], [6.534, 6.389, 6.282], [7.602, 4.289, 5.097], [2.514, 9.981, 5.766], [3.943, 3.288, 6.019], [4.579, 0.92, 10.268], [9.007, 8.393, 5.875], [5.291, 2.318, 10.68], [3.984, 0.674, 7.624], [2.973, 6.073, 6.187], [8.116, 2.613, 7.0], [3.692, 1.853, 5.265], [8.969, 3.19, 12.057], [1.566, 4.223, 9.362], [9.042, 3.619, 7.848], [3.614, 4.779, 5.365], [7.008, 1.477, 5.064], [5.289, 5.162, 11.363], [8.846, 6.849, 5.323], [2.716, 4.512, 11.813], [0.869, 6.221, 10.955], [8.65, 8.45, 7.474], [5.913, 5.393, 8.581], [3.746, 0.215, 9.105], [9.209, 0.86, 10.71], [8.513, 2.38, 10.797], [6.228, 0.721, 17.379], [4.857, 4.998, 9.781], [10.474, 6.367, 17.34], [7.274, 0.778, 16.213], [7.038, 2.917, 5.834], [7.752, 9.472, 9.758], [1.665, 5.462, 6.939], [4.729, 3.391, 9.588], [0.485, 6.015, 24.929], [9.299, 4.187, 19.287], [2.645, 4.268, 20.767], [8.125, 7.756, 22.921], [5.404, 0.761, 23.116], [1.519, 9.446, 20.822], [8.169, 2.504, 24.875], [4.133, 7.695, 19.289], [0.479, 2.515, 24.934], [5.318, 9.428, 19.508], [2.674, 7.754, 20.7], [0.024, 5.897, 19.406], [5.398, 6.012, 19.773], [0.478, 9.518, 24.936], [6.877, 4.256, 24.502], [7.974, 7.758, 20.796], [9.272, 9.586, 21.253], [4.132, 0.755, 19.448], [6.605, 7.637, 19.239], [6.774, 6.005, 21.206], [8.125, 4.254, 22.917], [8.169, 9.501, 24.881], [5.404, 4.261, 23.112], [1.627, 7.766, 24.507], [0.154, 0.763, 23.118], [2.683, 0.761, 20.801], [2.875, 7.772, 22.92], [4.014, 2.576, 21.218], [9.5, 7.782, 19.488], [8.125, 0.753, 22.922], [5.404, 7.764, 23.114], [9.268, 2.517, 21.296], [5.272, 2.631, 19.463], [0.152, 7.766, 23.12], [4.289, 2.511, 23.401], [6.875, 7.756, 24.505], [6.699, 0.692, 19.015], [6.532, 4.381, 19.219], [1.625, 0.766, 24.51], [8.174, 6.0, 24.875], [9.54, 2.51, 23.404], [6.755, 2.478, 20.899], [5.728, 2.509, 24.929], [2.92, 9.517, 24.88], [4.051, 4.34, 19.289], [1.504, 2.527, 21.166], [7.909, 4.258, 20.781], [10.498, 9.655, 19.478], [0.098, 2.53, 19.738], [1.313, 0.902, 19.218], [1.504, 6.065, 20.854], [7.9, 0.752, 20.776], [2.876, 4.264, 22.916], [2.926, 6.016, 24.871], [2.923, 2.519, 24.878], [9.542, 6.01, 23.403], [1.526, 7.835, 15.807], [9.329, 0.843, 19.325], [4.015, 6.019, 21.287], [9.538, 9.513, 23.407], [6.874, 0.756, 24.507], [6.773, 9.525, 20.951], [5.732, 6.009, 24.926], [4.292, 6.012, 23.398], [9.282, 5.935, 21.204], [0.154, 4.26, 23.118], [1.571, 7.644, 18.756], [4.017, 9.446, 21.239], [1.63, 4.263, 24.505], [4.288, 9.513, 23.405], [5.727, 9.509, 24.933], [2.875, 0.77, 22.923], [5.351, 2.127, 17.462], [1.331, 1.501, 12.071], [4.703, 6.919, 16.217], [5.105, 9.631, 12.711], [8.232, 5.956, 10.931], [1.283, 4.146, 19.185], [1.682, 10.056, 14.208], [5.329, 9.832, 17.454], [9.096, 9.604, 15.015], [2.711, 0.75, 16.676], [6.903, 3.116, 14.749], [1.27, 5.076, 14.711]]}, "structure_after_r2SCAN": {"cell_angstrom": [10.5, 10.5, 30.0], "elements": "O O Si O O Si O O O O Si Si O Si O O Si Si Si O Si O O O Si Si O O O O Si Si O O O O Si O O O O O Si O Si Si O Si O O O O Si O O O O O O O O Si O Si Si Si O O Si O O O O O Hf O O O O O O Hf Hf Hf Hf O Hf Hf O O O O O O O Hf O Hf O O O O O O Hf O Hf Hf O O Hf O Hf O O O O O Hf Hf Hf O O Hf O O O Hf O O O Hf Hf O O Hf O O O O Hf Hf O O O Cs Cs Cs Cs O O O Cs Cs Cs Cs", "tags": "100111001101111001110010100101000110100000010100001100010110011111110101211221212111122111112222212112211222112221221111111122221112212212112222111111111111", "positions_angstrom": [[1.97, 8.339, 10.57], [4.109, 6.675, 7.193], [1.584, 4.051, 7.717], [7.96, 9.583, 12.395], [9.947, 8.66, 10.892], [2.113, 5.252, 10.455], [2.352, 7.379, 5.44], [8.678, 5.124, 7.334], [3.449, 5.838, 9.674], [8.792, 3.318, 9.411], [1.629, 8.667, 6.161], [0.718, 7.778, 11.404], [0.252, 9.518, 16.85], [2.287, 8.995, 9.174], [6.861, 2.148, 10.684], [1.655, 8.47, 7.787], [7.398, 9.168, 8.25], [0.87, 8.02, 16.731], [8.703, 9.81, 11.051], [4.416, 4.701, 13.933], [3.836, 0.393, 6.018], [2.869, 3.189, 7.249], [0.884, 7.764, 12.993], [0.127, 3.354, 7.552], [4.283, 4.365, 12.432], [7.943, 5.652, 5.97], [7.91, 9.407, 5.15], [2.142, 0.148, 9.353], [6.96, 10.434, 7.329], [3.539, 7.925, 13.442], [5.672, 6.67, 7.613], [6.789, 10.482, 5.709], [5.194, 10.15, 5.468], [3.923, 9.072, 9.113], [4.666, 2.769, 12.092], [5.534, 3.272, 6.375], [2.155, 8.556, 13.873], [0.074, 8.82, 5.673], [6.182, 8.06, 8.309], [6.534, 6.389, 6.282], [7.602, 4.289, 5.097], [2.514, 9.981, 5.766], [3.943, 3.288, 6.019], [4.622, 0.902, 10.259], [9.007, 8.393, 5.875], [5.286, 2.326, 10.653], [3.984, 0.674, 7.624], [2.973, 6.073, 6.187], [8.116, 2.613, 7.0], [3.692, 1.853, 5.265], [8.944, 3.229, 12.037], [1.591, 4.187, 9.357], [9.042, 3.619, 7.848], [3.614, 4.779, 5.365], [7.008, 1.477, 5.064], [5.296, 5.158, 11.325], [8.846, 6.849, 5.323], [2.728, 4.549, 11.797], [0.829, 6.192, 10.859], [8.65, 8.45, 7.474], [5.913, 5.393, 8.581], [3.782, 0.197, 9.11], [9.18, 0.876, 10.706], [8.495, 2.397, 10.79], [6.128, 0.982, 16.718], [4.845, 4.99, 9.76], [10.393, 6.719, 16.676], [7.166, 0.975, 15.536], [7.038, 2.917, 5.834], [7.76, 9.488, 9.744], [1.665, 5.462, 6.939], [4.719, 3.384, 9.549], [0.367, 6.34, 24.248], [9.191, 4.511, 18.595], [2.535, 4.592, 20.1], [8.007, 8.081, 22.239], [5.286, 1.086, 22.434], [1.425, 9.751, 20.109], [8.051, 2.829, 24.194], [4.039, 8.021, 18.64], [0.361, 2.84, 24.253], [5.211, 9.743, 18.85], [2.58, 8.043, 20.067], [-0.066, 6.227, 18.788], [5.302, 6.345, 19.101], [0.36, 9.843, 24.254], [6.759, 4.581, 23.821], [7.872, 8.094, 20.112], [9.166, 9.917, 20.563], [4.045, 1.088, 18.772], [6.523, 7.968, 18.541], [6.666, 6.333, 20.52], [8.007, 4.578, 22.236], [8.051, 9.826, 24.2], [5.286, 4.586, 22.431], [1.509, 8.091, 23.825], [0.036, 1.088, 22.437], [2.592, 1.088, 20.124], [2.757, 8.097, 22.238], [3.902, 2.902, 20.526], [9.395, 8.138, 18.784], [8.007, 1.078, 22.241], [5.286, 8.089, 22.433], [9.145, 2.847, 20.609], [5.155, 2.976, 18.778], [0.034, 8.091, 22.438], [4.171, 2.836, 22.72], [6.757, 8.081, 23.824], [6.634, 0.898, 18.321], [6.435, 4.72, 18.521], [1.507, 1.091, 23.828], [8.056, 6.325, 24.194], [9.422, 2.835, 22.723], [6.646, 2.789, 20.165], [5.61, 2.834, 24.248], [2.802, 9.842, 24.199], [3.945, 4.669, 18.6], [1.389, 2.864, 20.5], [7.802, 4.579, 20.092], [10.405, 10.013, 18.816], [-0.003, 2.863, 19.08], [1.218, 1.247, 18.557], [1.376, 6.345, 20.276], [7.793, 1.062, 20.096], [2.758, 4.589, 22.235], [2.807, 6.341, 24.189], [2.805, 2.844, 24.197], [9.424, 6.335, 22.722], [1.873, 7.978, 15.447], [9.226, 1.18, 18.632], [3.909, 6.329, 20.601], [9.42, 9.838, 22.726], [6.756, 1.081, 23.826], [6.654, 9.837, 20.303], [5.614, 6.334, 24.245], [4.174, 6.338, 22.717], [9.164, 6.273, 20.505], [0.036, 4.586, 22.437], [1.521, 7.751, 18.212], [3.901, 9.782, 20.557], [1.512, 4.588, 23.823], [4.17, 9.838, 22.724], [5.609, 9.834, 24.252], [2.757, 1.095, 22.242], [5.315, 2.422, 16.801], [1.299, 1.65, 11.938], [4.802, 7.048, 15.696], [5.275, 10.251, 13.234], [8.186, 6.003, 11.003], [1.186, 4.479, 18.495], [1.956, 10.121, 13.736], [5.183, 10.126, 16.759], [8.473, 9.021, 15.157], [2.598, 1.143, 16.045], [7.28, 3.638, 14.768], [1.451, 5.043, 14.794]]}, "run_times": ["melt and quench of 2 cells with the learned potential PET-MAD, 64 runs (156 atoms): 2,062 to 5,764 s each on 4 vCPUs (AMD EPYC, Intel Xeon).", "r²SCAN relaxation, 125 runs (156 atoms): 145 to 1,074 s each on 16 vCPUs (AMD EPYC, Intel Xeon).", "HSE06 single point, 4 runs (156 atoms): 440 to 993 s each on 16 vCPUs (AMD EPYC, Intel Xeon)."]}